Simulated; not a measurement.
{"formula": "Zn3AsBr3", "space_group": "Pm", "property": "orbital make-up of the electronic states", "method": {"name": "r²SCAN+rVV10, with Löwdin's projections of the states", "program": "our DFT code", "known_error": "In our tests on 61 crystals, our DFT code and VASP agreed within 0.05 eV on a centre and 1 point on a share nine times in ten, but another choice of orbitals often changes a share by 10 to 60% of itself, and typically moves a centre by 0.1 eV, or by 0.3 for an early metal's d and 0.7 for a metal's p."}, "notes": ["Our DFT code projects the states on free atoms' orbitals, made orthogonal by Löwdin's method, and our own script averages over energy, so counts and shares are approximate.", "A shell's centre is the mean energy of the middle 80% of its filled states, over all its element's atoms, and its marks are the means around their 10% and 90% points. Its count includes its share of the bonds, so a formally empty shell has one too.", "In our tests against measurement (in arXiv:1505.05245 and arXiv:2007.11150), r²SCAN put the d states of Zn and Cd 1.6 to 3.2 eV too high.", "Energies are from the valence-band top, and states are counted down to −17 eV. A shell may have gaps between its marks, so its centre is a mean and needn't be a level. Weight in a distant band can pull a mark far out, and the centre too.", "The shares of the highest filled and the lowest empty state are means over any states that are degenerate with them. Those within 0.3 eV can differ, since a flatter band nearby can outweigh that state.", "These states are calculated without spin–orbit coupling, which would split Br 4p.", "The remaining notes are on the crystal's structure and ground state.", "The gap in r²SCAN+rVV10 is typically 20 to 30% too narrow, by our tests."], "caution": "Some of these results are doubtful; see the notes after them.", "values": {"filled_shells": {"Zn 3d": {"electrons_per_atom": 10.0, "centre_eV": -6.91, "lower_mark_eV": -7.2, "upper_mark_eV": -6.3}, "As 4s": {"electrons_per_atom": 1.8, "centre_eV": -10.55, "lower_mark_eV": -11.1, "upper_mark_eV": -6.1}, "As 4p": {"electrons_per_atom": 4.7, "centre_eV": -2.04, "lower_mark_eV": -5.6, "upper_mark_eV": -0.7}, "Br 4p": {"electrons_per_atom": 5.6, "centre_eV": -3.59, "lower_mark_eV": -5.8, "upper_mark_eV": -2.0}}, "shares_within_0.3_eV_of_the_valence_band_top_percent": {"As 4p": 84, "Zn 3d": 5, "Br 4p": 5, "the rest": 6}, "shares_within_0.3_eV_of_the_conduction_band_bottom_percent": {"As 4s": 11, "Br 4p": 10, "As 4p": 5, "the rest": 73}, "shares_of_the_highest_filled_state_percent": {"As 4p": 84, "Br 4p": 6, "Zn 3d": 5, "the rest": 4}, "shares_of_the_lowest_empty_state_percent": {"As 4s": 13, "Br 4p": 8, "As 4p": 3, "the rest": 76}}, "structure": {"cell": {"a": 6.62, "b": 4.078, "c": 6.912, "beta": 89.69}, "sites": [["Zn", "1a", 0, 0, 0], ["Zn", "1a", 0.495, 0, 0.7299], ["Zn", "1b", 0.0364, 0.5, 0.5564], ["As", "1a", 0.1425, 0, 0.6887], ["Br", "1a", 0.637, 0, 0.0534], ["Br", "1b", 0.1207, 0.5, 0.1933], ["Br", "1b", 0.6453, 0.5, 0.5515]], "relaxed_in": "r²SCAN+rVV10", "starting_structure": "a calculated one, made by putting other elements into a structure from the Materials Project or the Crystallography Open Database and relaxing it with the learned potential PET-OMat"}, "ground_state": {"method": "r²SCAN+rVV10", "program": "our DFT code", "energy_above_hull_meV_per_atom": 0, "magnetic_order": "none"}, "notes_on_the_results": {"notes": ["The rest of the states lies in shells that aren't named, such as most elements' outer s, or in no orbital, as between the atoms. At the conduction-band bottom it is so large that the named shells are a poor description. Most metals' empty p shells aren't projected on, so their neighbours' counts and shares take in part of that weight."]}, "run_times": {"this_property": ["Our DFT code, r²SCAN+rVV10 single point with density of states (7 atoms, 96 k-points, 1,008-point k-mesh for the density of states): 36 s on 16 vCPUs (Intel Xeon)."]}}